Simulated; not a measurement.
{"film": "amorphous In–Ga oxide (In:Ga = 1:2)", "defect": "one H in an oxygen vacancy", "method": "Plane-wave PAW DFT in VASP 6.6.1, with the potentials In_d, Ga_d_GW, Zn, O and H, at 450 eV, in a periodic amorphous cell of about 72 metal atoms, made self-consistent at the one k-point (¼, ¼, ¼). Each run begins with a rough one in PBEsol, which in a charged cell gives a BRMIX warning, as it starts from neutral atoms. Every run is a single point at a structure that r²SCAN relaxed in our DFT code, in a cell that a learned potential had quenched. A defect's structure is a minimum from a search about one site. It needn't be the lowest there, nor its charge the stable one. The cell has one defect for about 100 O, and a uniform background cancels any charge. Its O are matched to the perfect film's by the least movement, which also names any vacant site, and a distance from the defect is from the nearest of that site and its H. r²SCAN and LAK are meta-GGAs, and HSE06 is a screened hybrid. A shift is a core electron's binding energy, as XPS sees it, less its element's mean in the perfect cell. An initial-state shift has no hole, and is that of the depth of r²SCAN's 1s level, for the metals too. A shift with the hole comes from the cost in total energy of taking an electron from one atom's O 1s, In 3d, Ga 2p or Zn 2p shell and out of the cell, while the valence electrons relax, without spin, and the atoms and the other core electrons are held. That cost less the 1s level's depth is set against its mean over eight O, or two atoms of that metal, drawn at random from the perfect cell, and the difference is added to the initial-state shift. A defect's cell is aligned with the perfect one on the levels of the half of the atoms that lie furthest from the defect. The atoms described are any hydroxyl's O, the nearest metal to any H on metal and, where electrons are trapped, the nearby metal or pair of metals whose spheres gain most s electrons in r²SCAN. Beside an H, those must also match the metals that hold the electrons in our DFT code. If that leaves no O or no metal, the most changed one is added, which is that within 4 Å whose 1s level the defect moves most, up or down. In, Ga and Zn count as bonded to O within 2.65, 2.35 and 2.5 Å, and to H within 2.45, 2.2 and 2.25, and H to O within 1.3.", "film's_making": "The film is modelled by 8 cubic, periodic and stoichiometric cells of 180 atoms, with no surface and no hydrogen of their own. A learned potential cooled each from a melt, at 10 K/ps from 1,900 to 700 K, at no pressure. r²SCAN relaxed the cells to zero pressure, though a cube keeps a shear stress of about 1 GPa, and aged them: it put a vacancy (neutral, and +2) or a proton at each O, or a hydride beside each metal atom, relaxed, undid that and relaxed again, and kept any form that was over 0.04 eV lower with no O–O or metal–metal bond. A wider search can still find lower ones. A sputtered or ALD film isn't made so, and its structure may differ.", "known_errors": "An initial-state shift can have the wrong sign beside a defect: in our first 450 or so defects, r²SCAN's hole added 0.4 to 1.0 eV at a hydroxyl, and took 0.3 to 1.0 eV from a metal with trapped electrons, 0.2 ± 0.1 from a hydride's metal and 0.1 ± 0.2 from an O beside a vacancy. Beside a charged defect that was alone, with no free carriers, the shifts would be roughly 0.2 eV higher for each positive charge and lower for each negative one, which can be 100% of them, and that isn't added. The few drawn atoms leave the zero of the shifts with a hole unsure by about 0.04 eV, or 8% of a shift of 0.5 eV. In five defects' cells, a cutoff of 600 eV or four k-points moved r²SCAN's shifts by at most 0.01 eV, or 2% of their mean size. Between gases, such shifts were within about 5% of those of PySCF with all electrons, though each metal had only two or three gases. No larger cell was tried, and no second code has repeated a film.", "lab_check": "Against hydroxyls' measured O 1s shifts in eight crystalline hydroxides and oxyhydroxides, r²SCAN's were 14% (0.16 eV) off on average, mostly too small, which passes our bar of 25%. LAK's and HSE06's were 12% off. In amorphous InGaZnO₄, ZnGa₂O₄ and ZnAl₂O₄, seven separations of O 1s from a metal's line, less the same in that metal's own oxide, were 92% (0.23 eV) off in r²SCAN, which misses that bar, though the sources themselves scatter by 0.1 to 0.3 eV. The shifts of metal–metal bonds in GaSe and InSe had the right sign and were 33% too small, but are too few for a test. No shift at a vacancy or a hydride was checked.", "series": "XPS shifts: single H atoms in oxygen vacancies in amorphous In–Ga oxide (In:Ga = 1:2)", "cell": {"name": "cell 6, site 135", "atoms_with_no_defect": "In24 Ga48 O108", "side_Å": 13.07, "film's_density_g/cm³": 5.82}, "charge": "+1", "hydrogen_is": "H on metal", "metals_about_the_vacant_site_in_the_perfect_film": "Ga3", "atoms_within_4_Å_of_the_defect_or_described_below,_by_their_numbers_in_this_cell,_xyz_in_Å": "the vacant site: -0.68 -0.25 -0.21; H 179: 0.00 0.00 0.00; Ga 31: -0.34 -0.77 1.31; O 171: -2.10 1.35 1.00; O 108: -1.81 -1.96 1.28; In 5: 1.36 2.06 -0.63; O 157: -1.66 -1.05 -2.56; O 105: 1.29 -1.35 1.96; O 123: -0.66 2.48 -1.09; Ga 69: -0.12 -2.09 -2.24; O 150: 1.39 -1.05 -2.20; O 130: -0.14 -3.04 -0.63; Ga 54: -3.27 1.04 -0.33; O 142: 0.64 2.66 1.27; O 72: 2.96 0.91 0.31; Ga 30: 2.83 -0.84 1.05; O 98: -1.02 -0.08 2.99; O 113: -4.05 -0.60 -0.72; Ga 27: -2.08 -3.42 0.20; Ga 57: -3.33 -1.70 -2.07; O 95: 1.74 1.97 -2.73; O 129: -3.29 1.81 -2.02; In 16: -1.40 3.47 0.67; Ga 50: -1.63 2.62 -2.57; Ga 41: -1.98 1.70 2.86; In 13: -2.78 -1.29 3.02", "atoms": [{"line": "O 1s of atom 123", "is": "the most changed O within 4 Å", "neighbours_(and_how_many_O_each_metal_has)": "Ga at 1.78 Å (4 O), In at 2.11 Å (5 O), In at 2.15 Å (6 O)", "from_the_defect_Å": 2.78, "in_the_perfect_film": "Ga at 1.82 Å (4 O), In at 2.17 Å (5 O), Ga at 2.17 Å (5 O), In at 2.29 Å (6 O)", "moved_from_there_Å": 0.23, "initial-state_shift_in_r²SCAN_eV": -0.55, "of_which_the_change_from_the_perfect_film_eV": -0.51, "shift_with_the_hole_eV": {"r²SCAN": -0.63, "LAK": -0.65, "HSE06": -0.65}}, {"line": "Ga 2p of atom 31", "is": "the nearest metal to an H on metal", "neighbours": "O at 1.85, 1.89 and 1.94 Å; H at 1.56 Å; nearest metal In at 3.02 Å", "from_the_defect_Å": 1.56, "in_the_perfect_film": "O at 1.80, 1.85, 1.86 and 1.90 Å; nearest metal In at 2.97 Å", "moved_from_there_Å": 0.31, "initial-state_shift_in_r²SCAN_eV": 0.03, "of_which_the_change_from_the_perfect_film_eV": -0.05, "shift_with_the_hole_eV": {"r²SCAN": -0.09, "LAK": -0.1, "HSE06": -0.1}}], "other_atoms_within_4_Å": {"columns": "the atom (and its neighbours), its distance from the defect in Å, its initial-state shift in r²SCAN, and the change in that from the perfect film, in eV", "rows": ["O 171 (InGa2) 2.46 -0.05 0.42", "O 108 (InGa2) 2.53 0.31 0.03", "In 5 (5 O) 2.55 0.28 -0.25", "O 157 (InGa2) 2.66 0.22 -0.12", "O 105 (InGa2) 2.71 -0.07 -0.23", "Ga 69 (4 O) 2.79 -0.07 -0.08", "O 150 (In2Ga) 2.80 -0.42 -0.24", "O 130 (Ga3) 2.88 -0.03 -0.09", "Ga 54 (4 O, was 5 O) 2.89 0.60 0.22", "O 142 (In3) 3.01 -0.28 -0.17", "O 72 (InGa2) 3.11 0.62 0.02", "Ga 30 (4 O) 3.13 -0.11 -0.03", "O 98 (In2Ga2) 3.16 0.22 -0.11", "O 113 (Ga3) 3.43 0.67 0.28", "Ga 27 (5 O) 3.49 0.01 -0.05", "Ga 57 (4 O) 3.54 0.17 0.02", "O 95 (In2Ga) 3.79 -0.21 -0.05", "O 129 (Ga3) 3.79 0.65 0.47", "In 16 (6 O) 3.80 -0.43 -0.11", "Ga 50 (4 O) 3.84 -0.27 -0.09", "Ga 41 (5 O) 3.87 -0.04 0.08", "In 13 (5 O) 3.99 0.25 0.03"]}, "initial-state_shifts_in_r²SCAN_of_the_cell's_107_O": {"mean_change_from_the_perfect_film_of_the_13_within_4_Å_eV": -0.02, "greatest_eV": {"here": 1.01, "at_the_same_sites_in_the_perfect_film": 0.97}, "number_over_+0.8_eV": {"here": 2, "at_the_same_sites_in_the_perfect_film": 2}}, "rough_addition_to_the_shifts_beside_the_defect_if_it_were_alone,_with_no_background_or_free_carriers,_as_a_point_charge_in_the_film's_calculated_static_permittivity_eV": 0.2, "mean_seconds_for_one_hole_on_16_vCPUs,_with_the_last_two_starting_from_r²SCAN's_orbitals": {"the start in PBEsol": 290, "r²SCAN": 466, "LAK": 553, "HSE06": 2970}, "run_times": ["r²SCAN ground state, with core levels and field gradients, in VASP, 2 runs (180 atoms): 615 to 742 s each on 16 vCPUs (AMD EPYC, Intel Xeon).", "single points with a core hole in r²SCAN, then LAK, then HSE06, in VASP, 2 runs (180 atoms): 4,206 to 4,357 s each on 16 vCPUs (AMD EPYC).", "LAK ground state, with core levels and field gradients, in VASP (180 atoms): 804 s on 16 vCPUs (AMD EPYC).", "HSE06 ground state, with core levels and field gradients, in VASP (180 atoms): 3,286 s on 16 vCPUs (Intel Xeon)."]}